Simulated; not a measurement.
{"formula": "NbPtAl", "space_group": "P6_3/mmc", "property": "electric field gradients and quadrupole couplings", "method": {"name": "r²SCAN", "program": "dft", "known_error": "These runs use's own PAW data, which differ from the ground state's."}, "notes": ["The gradients are for atoms at rest. Vzz is the tensor's principal value of largest size. A coupling is the size of eQVzz/h, for the isotope's tabulated quadrupole moment Q (Stone, IAEA, INDC(NDS)-0833, 2021).", "Spin–orbit coupling is left out, which can move the gradients at and beside Pt. In our tests it moved some heavy elements' by next to nothing, and Bi's in Bi₂Se₃ by over half.", "We haven't compared a gradient at Pt with measurement, so the known error doesn't cover it."], "caution": "Some of these results are doubtful; see the notes after them.", "structure": {"cell": {"a": 4.478, "c": 5.457}, "sites": [["Nb", "2a", 0, 0, 0], ["Pt", "2c", "1/3", "2/3", 0.25], ["Al", "2d", "1/3", "2/3", 0.75]], "relaxed_in": "r²SCAN", "starting_structure": "a calculated one from the Alexandria database"}, "values": {"sites": {"Nb": {"Vzz_1e21_V_per_m2": -9.23, "asymmetry": 0.0, "isotope": "93Nb", "quadrupole_coupling_size_MHz": 71.4, "highest_NQR_line_MHz": 11.9}, "Pt": {"Vzz_1e21_V_per_m2": 9.77, "asymmetry": 0.0, "Vzz_axis": "along c (towards a neighbouring Al)"}, "Al": {"Vzz_1e21_V_per_m2": 1.99, "asymmetry": 0.0, "isotope": "27Al", "quadrupole_coupling_size_MHz": 7.04, "highest_NQR_line_MHz": 2.11}}}, "ground_state": {"method": "r²SCAN", "program": "dft", "energy_above_hull_meV_per_atom": 58, "magnetic_order": "none"}, "notes_on_the_results": {"notes": ["By Löwdin's projections in the DFT code, Pt's d orbitals hold 8.93 electrons, and dxy + dx²−y² − (dxz + dyz)/2 − dz² is −0.07, with z along the axis of Vzz. These counts move charge from anions to cations, so they compare only between sites with like neighbours, and to about 0.03 electron. A positive imbalance makes Vzz more positive, but uneven p orbitals, which aren't counted, often outweigh it.", "The gradient at Pt is what is left of large parts that cancel.", "At Nb and Al, a coarser mesh of k-points may change the gradient by up to a quarter, or by 0.04 × 10²¹ V/m² where it is small."]}, "run_times": {"this_property": ["r²SCAN single point with electric field gradients (6 atoms, 4,860 k-points): 28 s on 4 vCPUs (Intel Xeon).", "r²SCAN single point with electric field gradients on a coarser k-mesh as a check (6 atoms, 2,352 k-points): 33 s on 4 vCPUs (Intel Xeon).", "r²SCAN single point (6 atoms, 1,089 k-points): 8 s on 4 vCPUs (AMD EPYC).", "Together these used 4.6 vCPU-minutes."]}}